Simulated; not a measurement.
{"material": "amorphous SiO₂/largely crystalline HfO₂ with an oxide layer of 75% Lu and 25% Al", "family": "dipole layers between amorphous silica and largely crystalline hafnia", "design": {"dopant": "Al", "codopant": "Lu", "share": 75}, "added_cations_1e14_per_cm2": {"Al": 1.81, "Lu": 5.44}, "method": "Learned potentials made this structure. NEP89 quenched the two films, and PET-MAD relaxed them, and then, with every mass set to 25 u, melted the middle of the stack at 5000 K, held it at 3200 K for 4.5 ps, cooled it to 1400 K in 9 ps and then to 100 K, and relaxed it. r²SCAN at 500 eV (PAW, Γ point, dipole correction) then relaxed it for up to 12 steps, towards 0.12 eV/Å. Atoms tagged 0 stayed where the potentials put them, and those tagged 2 moved as one body. The undoped stacks' and crystalline oxides' values were calculated beforehand in the DFT code, with the same PAW files. A threshold shift is the vacuum step of a blank, which is the same stack with a layer of HfO₂, less this stack's.", "check_against_measurements": "This method missed its check: for six elements, differences between mean shifts were 0.32 V off, where 0.25 was allowed and predicting no change gives 0.44. That supports a large change's direction, and not its size. The other quantities are unchecked. Measured with Al alone, in other stacks: +40 mV for each 10¹⁴/cm² (Suarez-Segovia et al., IEEE Electron Device Letters), and +0.12 V for 0.56 nm of its oxide (Zheng et al., IEEE Transactions on Electron Devices, 2022). No measured shift was compared for Lu.", "limits": "There is no silicon channel, gate metal or fixed charge, and the layer was put at the interface by hand. The potentials have no explicit long-range electrostatics. PET-MAD's energies favour large dipoles more than r²SCAN's do, so it probably exaggerates differences between layers. The slab's free faces can set its gap. The melt's height is fixed by an assumed volume for each oxide, which the added thickness mostly repeats.", "note": "This is one small glass. Its step scatters from glass to glass by 0.6 to 1.2 V, depending on the layer, so only the mean of many is a prediction. A state's shares are as the DFT code divides it among the atoms, and another division would give other shares.", "zero_of_the_shifts": "The blank only adds HfO₂ to HfO₂, which should shift nothing, yet its vacuum step lies 0.26 ± 0.05 V from that of the stack with no layer, for an unknown cause. So the zero of these shifts is unsure by about that much, and those from the blank were mostly more negative than the measured ones. This layer's mean shift is negative from the blank and positive from the stack with no layer, so the calculation doesn't show which way it moves a threshold.", "threshold_shift_of_all_cells_V": {"mean": -0.116, "standard_error": 0.075, "cells": 128, "mean_from_the_stack_with_no_layer": 0.149}, "r2SCAN": {"vacuum_step_hafnia_less_silica_eV": -0.644, "slab_gap_eV": 4.307, "highest_filled_state_shares": {"O": 0.95, "Si": 0.0, "Hf": 0.05, "Lu": 0.0, "Al": 0.0}, "lowest_empty_state_shares": {"O": 0.54, "Si": 0.03, "Hf": 0.37, "Lu": 0.04, "Al": 0.02}, "threshold_shift_V": -0.622, "largest_force_left_eV_per_angstrom": 0.118, "dopants": {"Al": {"effective_coordination_number": 3.93, "oxygen_bond_angstrom": 1.746, "share_of_its_oxygens_on_Si": 0.57, "share_of_its_oxygens_on_Hf": 0.29}, "Lu": {"effective_coordination_number": 5.56, "oxygen_bond_angstrom": 2.23, "share_of_its_oxygens_on_Si": 0.46, "share_of_its_oxygens_on_Hf": 0.5}}, "Si_O_Si_bridges": 42, "oxygens_on_one_Si": 12, "O_O_bonds": 0}, "structure_from_the_learned_potentials": {"cell_angstrom": [10.5, 10.5, 29.0], "elements": "O O Si O O O O O O Si Si O Si Si Si O O O Si O O O Si O O O Si Si O O Si O O O Si O Si O O Si O O O O O Si O Si O Si Si O O Si Si Si O O O O O Si O O O O Si Si O O O O Hf O O Hf Hf O O Hf O O O Hf O O O O O O O O O Hf O O O Hf Hf O O Hf O Hf O O Hf O Hf O Hf O O O Hf O Hf Hf O O O O O Hf Hf O Hf Hf Hf Hf O O O O O O Hf O O O O Hf O O O Lu O O Lu Al O O Lu Lu Lu O O O O O O Lu O Al", "tags": "01111011100000101111101111100001011011100010001001100011011011101101010121122121111122211211222211222111122221212111122222112112111111221122222211111111111111111111", "positions_angstrom": [[4.499, 5.243, 8.132], [1.881, 2.393, 9.878], [6.343, 4.932, 11.7], [4.527, 1.219, 14.433], [4.117, 8.507, 11.943], [5.368, 9.921, 7.962], [8.304, 8.948, 12.665], [5.964, 0.873, 12.314], [10.454, 5.926, 10.574], [0.792, 3.009, 8.783], [7.914, 2.068, 6.508], [8.447, 5.785, 8.642], [2.76, 0.124, 5.768], [0.438, 2.083, 5.998], [8.868, 6.203, 10.166], [2.792, 8.955, 5.355], [1.562, 7.866, 11.558], [8.655, 7.802, 10.322], [2.568, 8.992, 12.214], [7.457, 7.675, 15.021], [8.933, 10.456, 10.512], [0.823, 3.657, 5.613], [4.934, 8.72, 10.563], [6.131, 1.382, 9.885], [9.985, 7.631, 14.314], [8.197, 2.169, 11.467], [1.895, 1.615, 11.391], [3.788, 9.513, 8.156], [1.086, 4.467, 8.064], [6.609, 2.054, 5.503], [2.963, 7.455, 6.186], [4.986, 7.389, 9.646], [4.731, 3.863, 5.878], [6.038, 3.307, 11.855], [4.236, 5.947, 9.595], [4.02, 1.155, 5.35], [1.458, 6.274, 11.196], [2.452, 8.844, 13.86], [6.482, 9.204, 10.738], [8.201, 5.135, 7.185], [9.337, 1.757, 5.755], [6.716, 5.608, 6.616], [0.275, 1.527, 11.735], [8.079, 3.522, 7.213], [2.84, 0.066, 7.387], [6.01, 0.874, 8.378], [5.089, 5.183, 10.722], [5.057, 2.26, 6.036], [9.622, 5.495, 6.415], [9.492, 1.528, 10.753], [6.627, 1.906, 11.31], [3.342, 8.028, 7.663], [1.396, 0.926, 5.308], [5.08, 5.308, 6.603], [1.681, 4.988, 14.157], [8.642, 8.495, 14.191], [7.493, 1.018, 7.699], [2.9, 2.456, 12.274], [6.081, 5.359, 13.213], [1.676, 6.366, 6.202], [2.67, 5.964, 10.11], [5.893, 0.534, 13.88], [9.857, 2.621, 9.561], [4.261, 6.503, 5.805], [3.811, 9.639, 9.769], [2.23, 10.488, 11.684], [0.707, 5.04, 6.552], [8.101, 9.134, 11.058], [0.707, 1.94, 7.58], [1.694, 5.378, 12.557], [5.08, 1.998, 7.649], [9.02, 9.865, 15.069], [8.963, 4.715, 22.153], [5.674, 10.192, 19.979], [9.019, 6.559, 18.178], [3.711, 2.128, 23.258], [7.211, 2.129, 23.26], [1.907, 4.863, 20.095], [5.46, 6.077, 23.634], [3.464, 1.233, 19.443], [1.714, 2.123, 19.097], [3.906, 7.788, 19.05], [1.876, 6.372, 15.025], [9.161, 8.652, 18.407], [0.207, 8.852, 21.877], [8.964, 3.273, 23.682], [3.711, 8.851, 21.874], [0.161, 4.512, 17.71], [7.749, 10.238, 17.82], [3.715, 6.129, 21.675], [6.872, 4.697, 17.991], [3.603, 2.108, 17.267], [7.205, 8.85, 21.876], [8.956, 9.964, 22.16], [7.209, 6.131, 21.675], [8.957, 0.829, 23.633], [9.674, 2.258, 16.537], [0.248, 5.905, 19.403], [5.459, 9.967, 22.163], [7.216, 3.601, 21.867], [1.96, 3.27, 23.676], [0.158, 0.983, 19.588], [5.358, 2.138, 19.311], [5.245, 3.325, 17.487], [8.935, 4.858, 19.986], [0.212, 6.131, 21.674], [5.464, 4.717, 22.152], [5.46, 0.832, 23.639], [0.208, 7.374, 23.263], [8.897, 10.124, 20.043], [3.71, 7.375, 23.263], [3.563, 10.181, 18.222], [8.955, 8.519, 23.688], [5.44, 5.234, 20.078], [8.743, 3.766, 17.68], [1.916, 10.148, 20.06], [7.25, 5.952, 19.511], [0.21, 2.128, 23.257], [1.959, 6.075, 23.63], [3.714, 3.599, 21.865], [1.959, 0.828, 23.63], [0.207, 0.88, 21.674], [8.441, 4.858, 15.961], [7.262, 1.08, 19.425], [7.206, 7.375, 23.264], [0.372, 4.36, 14.852], [8.244, 0.934, 16.216], [1.959, 9.962, 22.158], [5.363, 8.96, 18.486], [1.823, 8.682, 18.388], [0.172, 7.966, 19.554], [0.03, 8.165, 16.897], [9.002, 2.188, 19.302], [1.854, 6.642, 18.307], [3.717, 0.88, 21.676], [1.959, 8.518, 23.686], [3.54, 5.82, 19.397], [1.569, 0.889, 15.623], [7.207, 0.881, 21.677], [0.212, 3.6, 21.863], [5.456, 8.522, 23.692], [1.963, 4.714, 22.152], [8.96, 6.077, 23.632], [5.462, 3.275, 23.678], [0.21, 10.215, 18.047], [3.55, 0.31, 16.118], [2.798, 3.941, 14.691], [7.104, 1.249, 14.666], [10.18, 6.137, 16.046], [3.079, 7.607, 15.118], [4.017, 4.807, 17.82], [7.004, 7.853, 18.899], [0.701, 9.444, 15.297], [4.375, 3.167, 13.583], [6.536, 5.474, 15.248], [7.168, 2.196, 17.463], [5.494, 3.704, 15.53], [5.787, 9.461, 13.906], [4.751, 7.085, 15.27], [2.549, 8.754, 16.378], [7.796, 5.395, 11.13], [1.352, 2.909, 16.359], [5.45, 9.464, 16.552], [5.863, 8.422, 15.226]]}, "structure_after_r2SCAN": {"cell_angstrom": [10.5, 10.5, 29.0], "elements": "O O Si O O O O O O Si Si O Si Si Si O O O Si O O O Si O O O Si Si O O Si O O O Si O Si O O Si O O O O O Si O Si O Si Si O O Si Si Si O O O O O Si O O O O Si Si O O O O Hf O O Hf Hf O O Hf O O O Hf O O O O O O O O O Hf O O O Hf Hf O O Hf O Hf O O Hf O Hf O Hf O O O Hf O Hf Hf O O O O O Hf Hf O Hf Hf Hf Hf O O O O O O Hf O O O O Hf O O O Lu O O Lu Al O O Lu Lu Lu O O O O O O Lu O Al", "tags": "01111011100000101111101111100001011011100010001001100011011011101101010121122121111122211211222211222111122221212111122222112112111111221122222211111111111111111111", "positions_angstrom": [[4.499, 5.243, 8.132], [1.882, 2.423, 9.848], [6.273, 5.07, 11.678], [4.328, 1.471, 14.32], [4.055, 8.561, 11.934], [5.368, 9.921, 7.962], [8.102, 9.138, 12.579], [5.774, 1.032, 12.194], [10.394, 6.062, 10.516], [0.792, 3.009, 8.783], [7.914, 2.068, 6.508], [8.447, 5.785, 8.642], [2.76, 0.124, 5.768], [0.438, 2.083, 5.998], [8.809, 6.312, 10.138], [2.792, 8.955, 5.355], [1.513, 8.024, 11.413], [8.577, 7.911, 10.25], [2.513, 9.115, 12.127], [7.216, 7.962, 14.991], [8.885, 10.531, 10.419], [0.823, 3.657, 5.613], [4.882, 8.756, 10.556], [6.154, 1.512, 9.834], [9.739, 7.913, 14.211], [8.166, 2.202, 11.471], [1.848, 1.711, 11.369], [3.788, 9.513, 8.156], [1.086, 4.467, 8.064], [6.609, 2.054, 5.503], [2.963, 7.455, 6.186], [4.962, 7.413, 9.656], [4.731, 3.863, 5.878], [6.081, 3.45, 11.876], [4.183, 5.985, 9.567], [4.02, 1.155, 5.35], [1.396, 6.424, 11.104], [2.284, 9.049, 13.754], [6.402, 9.317, 10.638], [8.201, 5.135, 7.185], [9.337, 1.757, 5.755], [6.716, 5.608, 6.616], [0.229, 1.566, 11.698], [8.079, 3.522, 7.213], [2.84, 0.066, 7.387], [6.01, 0.874, 8.378], [4.99, 5.191, 10.704], [5.057, 2.26, 6.036], [9.622, 5.495, 6.415], [9.446, 1.582, 10.719], [6.585, 2.036, 11.279], [3.342, 8.028, 7.663], [1.396, 0.926, 5.308], [5.08, 5.308, 6.603], [1.498, 5.224, 14.09], [8.384, 8.763, 14.129], [7.493, 1.018, 7.699], [2.764, 2.634, 12.253], [5.908, 5.581, 13.144], [1.676, 6.366, 6.202], [2.607, 6.057, 10.036], [5.686, 0.782, 13.771], [9.84, 2.67, 9.539], [4.261, 6.503, 5.805], [3.762, 9.659, 9.753], [2.256, 10.618, 11.601], [0.707, 5.04, 6.552], [8.011, 9.246, 10.968], [0.707, 1.94, 7.58], [1.607, 5.576, 12.487], [5.08, 1.998, 7.649], [8.737, 10.153, 14.973], [8.55, 5.105, 21.963], [5.279, 10.565, 19.808], [8.651, 6.943, 18.012], [3.298, 2.518, 23.069], [6.798, 2.519, 23.071], [1.506, 5.228, 19.918], [5.047, 6.467, 23.444], [3.075, 1.603, 19.246], [1.311, 2.477, 18.793], [3.514, 8.13, 18.888], [1.657, 6.625, 14.938], [8.796, 9.021, 18.22], [-0.206, 9.242, 21.687], [8.551, 3.663, 23.493], [3.298, 9.241, 21.684], [-0.186, 4.872, 17.605], [7.383, 10.593, 17.642], [3.302, 6.519, 21.485], [6.502, 5.12, 17.734], [3.289, 2.429, 17.103], [6.792, 9.24, 21.686], [8.543, 10.354, 21.97], [6.796, 6.521, 21.485], [8.544, 1.219, 23.443], [9.397, 2.594, 16.486], [-0.146, 6.292, 19.257], [5.046, 10.357, 21.974], [6.803, 3.991, 21.677], [1.547, 3.66, 23.487], [-0.236, 1.356, 19.4], [4.986, 2.507, 19.151], [4.896, 3.685, 17.362], [8.523, 5.221, 19.787], [-0.202, 6.522, 21.484], [5.051, 5.107, 21.962], [5.047, 1.222, 23.45], [-0.205, 7.764, 23.074], [8.512, 10.491, 19.86], [3.297, 7.765, 23.073], [3.187, 10.533, 18.072], [8.542, 8.909, 23.498], [5.048, 5.582, 19.872], [8.416, 4.124, 17.558], [1.51, 10.561, 19.874], [6.852, 6.326, 19.313], [-0.204, 2.518, 23.067], [1.546, 6.465, 23.44], [3.3, 3.989, 21.675], [1.546, 1.218, 23.44], [-0.206, 1.27, 21.484], [8.222, 5.171, 15.814], [6.886, 1.437, 19.254], [6.793, 7.765, 23.074], [0.16, 4.64, 14.756], [7.982, 1.28, 16.097], [1.546, 10.352, 21.968], [4.962, 9.308, 18.352], [1.431, 9.041, 18.218], [-0.208, 8.348, 19.392], [-0.252, 8.508, 16.758], [8.611, 2.555, 19.192], [1.458, 7.0, 18.141], [3.304, 1.27, 21.486], [1.546, 8.908, 23.496], [3.138, 6.172, 19.211], [1.261, 1.181, 15.484], [6.794, 1.271, 21.487], [-0.202, 3.99, 21.673], [5.043, 8.912, 23.502], [1.55, 5.104, 21.962], [8.547, 6.467, 23.442], [5.049, 3.665, 23.488], [-0.201, 10.576, 17.872], [3.244, 0.626, 15.955], [2.598, 4.176, 14.619], [6.882, 1.562, 14.519], [9.966, 6.432, 15.925], [2.835, 7.873, 15.06], [3.599, 5.13, 17.646], [6.608, 8.215, 18.725], [0.436, 9.737, 15.121], [4.222, 3.464, 13.51], [6.305, 5.768, 15.214], [6.843, 2.557, 17.309], [5.241, 3.996, 15.423], [5.631, 9.709, 13.821], [4.511, 7.365, 15.221], [2.246, 9.056, 16.244], [7.719, 5.558, 11.118], [1.076, 3.183, 16.326], [5.089, 9.781, 16.416], [5.614, 8.708, 15.162]]}, "run_times": ["melt and quench of 2 cells with the learned potential PET-MAD, 64 runs (164 atoms): 2,341 to 5,345 s each on 4 vCPUs (AMD EPYC, Intel Xeon).", "r²SCAN relaxation, 128 runs (164 atoms): 129 to 1,800 s each on 16 vCPUs (AMD EPYC, Intel Xeon).", "HSE06 single point, 4 runs (164 atoms): 453 to 1,175 s each on 16 vCPUs (AMD EPYC, Intel Xeon)."]}